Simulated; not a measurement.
{"formula": "AgMgAlF6", "space_group": "P-31c", "property": "spin–orbit splittings at the band edges", "method": {"name": "r²SCAN with spin–orbit coupling", "program": "dft", "known_error": "In our tests on 11 semiconductors with no atom heavier than tellurium, r²SCAN's split-off energies were typically 5% under the measured ones (in Carrier and Wei, arXiv:cond-mat/0403409), while its gaps are usually too narrow, and its spin splittings have had only one test against measurement (Sakano et al., arXiv:1205.3005)."}, "notes": ["The bands, and so the gap, were made self-consistent with spin–orbit coupling, with no atom moved.", "The crystal has an inversion, which with time reversal keeps every level twofold, so no band's spins are split.", "The remaining notes are on the crystal's structure and ground state.", "r²SCAN puts Cu's and Ag's filled d levels too high, so such a compound's gap is typically 1 to 2 eV too narrow, and can close."], "values": {"r²SCAN_gap_without_the_coupling_eV": 3.54, "r²SCAN_gap_with_the_coupling_eV": 3.45, "valence_top_at": "Γ", "conduction_bottom_at": "Γ", "valence_spin_splitting_meV": 0, "valence_spin_splitting_coefficient_α_eV_Å": 0, "conduction_spin_splitting_meV": 0, "conduction_spin_splitting_coefficient_α_eV_Å": 0}, "structure": {"cell": {"a": 5.102, "c": 10.316}, "sites": [["Ag", "2b", 0, 0, 0], ["Mg", "2c", "1/3", "2/3", 0.25], ["Al", "2d", "2/3", "1/3", 0.25], ["F", "12i", 0.0253, 0.3874, 0.6517]], "relaxed_in": "r²SCAN", "starting_structure": "a calculated one from the Alexandria database"}, "ground_state": {"method": "r²SCAN", "program": "dft", "energy_above_hull_meV_per_atom": 39, "magnetic_order": "none"}, "notes_on_the_results": {"notes": ["Without the coupling, neither edge is a threefold level that lies clear of the other bands, so no split-off energy is given."]}, "run_times": {"this_property": ["r²SCAN+SOC single point with band energies (18 atoms, 48 k-points, with a search for the band edges over many further k-points): 13 s on 16 vCPUs (AMD EPYC)."]}}